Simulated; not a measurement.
{"formula": "K2TlCrCl8", "space_group": "P2/m", "property": "effective masses", "method": {"name": "r²SCAN+U+rVV10 without spin–orbit coupling or phonons, as the bare bands' conductivity masses, averaged over each edge's carriers at 300 K", "program": "The DFT code and BoltzTraP2 26.3.1"}, "notes": ["A carrier's mass is the harmonic mean over directions.", "The distance to the next band is the least at one k-point, among the states within 0.1 eV of the edge.", "A density-of-states mass is that of one band with both spins which would hold as many carriers.", "The moments are held in their order, which a real crystal may have lost at 300 K. Another order, even of nearly the same energy, can halve or double a heavy mass.", "Values are capped at 50 mₑ. A heavier mass is only rough, and the interpolation's noise can make it far too light.", "These masses can depend strongly on the U, and with the same U two codes differed by a quarter in one of our tests. Real carriers in such a crystal may hop as small polarons, which are left out.", "Coordinates of k are in the reciprocal axes of the conventional cell.", "The remaining notes are on the crystal's structure and ground state.", "In our tests on five chlorides and bromides, the gap in r²SCAN with a U was up to 1.5 eV too narrow.", "r²SCAN+U+rVV10 can choose the wrong magnetic order, or give one to a crystal that really has none."], "caution": "Some of these results are doubtful; see the notes after them.", "values": {"electron_mass_mₑ": 1.2, "electron_masses_by_direction_mₑ": {"along b": 0.54, "at 6° from [101]": 1.6, "along [10−1]": 10}, "electron_density_of_states_mass_mₑ": 1.1, "effective_density_of_conduction_states_at_300_K_per_cm3": 2.7e+19, "conduction_bottom_at": "Γ", "distance_to_the_next_conduction_band_of_its_spin_eV": 2.21, "distance_to_the_conduction_bottom_of_the_other_spin_eV": 0.25, "hole_mass_mₑ": 4.8, "hole_masses_by_direction_mₑ": {"along c": 1.7, "along a": "over 50", "along b": "over 50"}, "hole_density_of_states_mass_mₑ": 6.2, "effective_density_of_valence_states_at_300_K_per_cm3": 3.9e+20, "valence_top_at": "zone-boundary point k = (0, 0, 0.5)", "distance_to_the_next_valence_band_of_its_spin_eV": 0.09, "distance_to_the_valence_top_of_the_other_spin_eV": 0.28}, "structure": {"cell": {"a": 6.168, "b": 7.733, "c": 6.938, "beta": 90.97}, "sites": [["K", "2i", 0, 0.2639, 0], ["Tl", "1g", 0.5, 0, 0.5], ["Cr", "1h", 0.5, 0.5, 0.5], ["Cl", "2m", 0.2999, 0, 0.189], ["Cl", "2n", 0.3139, 0.5, 0.2069], ["Cl", "4o", 0.2655, 0.2773, 0.6167]], "relaxed_in": "r²SCAN+U+rVV10 (U = 1 eV on Cr)", "starting_structure": "a calculated one from the Alexandria database"}, "ground_state": {"method": "r²SCAN+U+rVV10", "program": "dft", "energy_above_hull_meV_per_atom": 78, "magnetic_order": "ferromagnetic", "kind_of_order_is_decided_in_this_method": false}, "notes_on_the_results": {"notes": ["Holes, whose edge lies at the zone-boundary point k = (0, 0, 0.5): 1.66 mₑ along c, 60 along a and 420 along b, with a harmonic mean of 4.84. Their density-of-states mass, that of one band with both spins which would hold as many carriers as all their valleys do, is 6.22 mₑ. At the edge's own wavevector, the next band of its spin lies 0.22 eV lower. Among the states within 0.1 eV of the edge, that vertical distance falls to about 0.09 eV. The other spin's edge lies about 0.28 eV lower.", "The remaining notes are on the crystal's structure and ground state.", "The magnetic order is undecided, since the lowest states are too close to rank with confidence.", "The gap depends on the order: in r²SCAN+U+rVV10 and on the same k-points, another state, with opposed spins and no net moment, has a gap that is 0.17 eV wider."], "on_the_method": {"known_error": "We have no test on magnets or on bands as narrow as its holes', whose masses depend strongly on the functional and the U, and whose real carriers often hop as small polarons."}}, "run_times": {"this_property": ["r²SCAN+U+rVV10 single point with band energies, 5 runs (12 atoms, 120 k-points, spin-polarised): from 31 s (bands at 256 k-points) to 63 s (bands at 320 k-points) on 16 vCPUs (Intel Xeon), summing to 3.9 min.", "BoltzTraP2, band interpolation and Boltzmann transport (12 atoms, 7 bands, 567 irreducible k-points): 5 s on 4 vCPUs (Intel Xeon).", "Together these used 62 vCPU-minutes."]}}